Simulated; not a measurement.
{"formula": "Pt3Sn", "space_group": "Pm-3m", "property": "Bader charges", "method": {"name": "r²SCAN, with Bader's analysis of the density", "program": "our DFT code", "known_error": "In our tests on over 100 crystals, our DFT code's and VASP's mean charges of an element differed by 0.01 e in the median, and by about 0.3 e at most, in perchlorates, where our DFT code's match a calculation with all the electrons."}, "notes": ["A Bader charge is not an oxidation state: in a salt it's usually smaller, and in an alloy it also counts how the atoms share the space.", "Our own script averages the atoms' charges, and gives any maximum of the density on a bond between two like atoms of a non-metal or metalloid to those atoms.", "Electrons between the atoms, as in an electride, count as an atom's unless the density has a maximum there.", "The values leave out spin–orbit coupling."], "values": {"mean_charges_e": {"Pt": -0.42, "Sn": 1.25}, "mean_basin_volumes_Å3": {"Pt": 17.2, "Sn": 13.5}}, "structure": {"cell": {"a": 4.025}, "sites": [["Pt", "3c", 0, 0.5, 0.5], ["Sn", "1a", 0, 0, 0]], "relaxed_in": "r²SCAN", "starting_structure": "a measured one from the Crystallography Open Database"}, "ground_state": {"method": "r²SCAN", "program": "our DFT code", "energy_above_hull_meV_per_atom": 0, "magnetic_order": "none"}, "notes_on_the_results": {"notes": ["The remaining notes are on the crystal's structure and ground state.", "Spin–orbit coupling takes the ground state's density of states at the Fermi level from 0.30 to 0.37 per eV per atom."]}, "run_times": {"this_property": ["Our DFT code, r²SCAN single point with Bader charges (4 atoms, 3,456 k-points): 12 s on 4 vCPUs (Intel Xeon)."]}}